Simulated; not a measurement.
{"formula": "LuGaO3", "space_group": "P6_3/mmc", "property": "Seebeck coefficient against doping and temperature", "of": {"carriers": "holes"}, "method": {"name": "Boltzmann equation at a constant relaxation time, on r²SCAN's bands with spin–orbit coupling", "program": "The DFT code and BoltzTraP2 26.3.1", "known_error": "In our only tests with gaps over 1 eV in r²SCAN, on three oxides and TiCoSb, whose gaps reach 2.2 eV, it fell short of all 14 measured coefficients, typically by a third."}, "notes": ["r²SCAN puts lutetium's filled 4f level too high, which may make the holes too heavy. In our tests on 66 wide-gap oxides of Lu, their conductivity mass in r²SCAN was typically 1.5 times that on HSE06's bands, and in 20 it was over twice that.", "BoltzTraP2 interpolated the bands from 72 k-points that symmetry leaves distinct, and misses further points near the edges by about 2 meV.", "Each mass is that of one parabolic band with as many holes and the same conductivity or Seebeck coefficient.", "The values without an axis are for grains of all orientations side by side.", "While one sign of carrier conducts, the coefficient depends on how the relaxation time changes with energy, and not on its length. The second set of values has scattering in proportion to the density of states, which in doped crystals missed measurements by more, nearly always falling short, and sometimes had the wrong sign.", "Doping only moves the Fermi level in the static crystal's bands, which is crude at 10²¹ per cm³. Phonon drag and polarons are left out, and whether the crystal can be so doped or so heated isn't calculated.", "The remaining notes are on the crystal's structure and ground state.", "Another structure of this formula, one from the Materials Project in space group P6_3cm, lies 23 meV per atom below the crystal.", "The gap in r²SCAN is typically 20 to 30% too narrow, by our tests."], "caution": "Some of these results are doubtful; see the notes after them.", "values": {"net_doping_per_cm3": [1e+18, 1e+19, 1e+20, 1e+21], "seebeck_coefficient_microvolt_per_K": {"300 K": [601, 404, 214, 66], "600 K": [708, 510, 315, 145], "900 K": [790, 591, 395, 212]}, "seebeck_coefficient_with_scattering_by_density_of_states_microvolt_per_K": {"300 K": [538, 342, 157, 13], "600 K": [635, 437, 241, 62], "900 K": [704, 505, 308, 118]}, "seebeck_coefficient_by_axis_microvolt_per_K": {"a": {"300 K": [603, 406, 217, 77], "600 K": [716, 518, 324, 155], "900 K": [795, 597, 400, 216]}, "c": {"300 K": [598, 400, 210, 50], "600 K": [695, 496, 301, 128], "900 K": [781, 582, 386, 206]}}, "conductivity_over_relaxation_time_1e18_per_ohm_m_s": {"300 K": [0.018, 0.18, 1.7, 13], "600 K": [0.012, 0.12, 1.2, 9.1], "900 K": [0.0075, 0.075, 0.73, 6.3]}, "conductivity_over_relaxation_time_by_axis_1e18_per_ohm_m_s": {"a": {"300 K": [0.015, 0.15, 1.5, 12], "600 K": [0.011, 0.11, 1.1, 8.6], "900 K": [0.007, 0.069, 0.68, 5.9]}, "c": {"300 K": [0.023, 0.23, 2.2, 16], "600 K": [0.015, 0.15, 1.4, 10], "900 K": [0.0086, 0.085, 0.83, 6.9]}}, "fermi_level_below_the_valence_band_top_eV": {"300 K": [-0.12, -0.06, 0.01, 0.13], "600 K": [-0.3, -0.18, -0.06, 0.08], "900 K": [-0.53, -0.35, -0.17, 0.02]}, "conductivity_mass_in_electron_masses": {"300 K": [1.6, 1.6, 1.6, 2.2], "600 K": [2.3, 2.3, 2.4, 3.1], "900 K": [3.8, 3.8, 3.8, 4.5]}, "seebeck_mass_in_electron_masses": {"300 K": [2.3, 2.3, 2.3, 2.3], "600 K": [2.6, 2.6, 2.7, 2.9], "900 K": [3.3, 3.3, 3.3, 3.6]}, "highest_power_factor_over_relaxation_time_1e10_W_per_m_K2_s": {"300 K": 8.9, "600 K": 19, "900 K": 28}, "doping_at_that_power_factor_per_cm3": {"300 K": 3e+20, "600 K": 8e+20, "900 K": 1e+21}, "seebeck_coefficient_at_that_power_factor_microvolt_per_K": {"300 K": 145, "600 K": 161, "900 K": 212}, "gap_of_these_bands_eV": 2.94}, "structure": {"cell": {"a": 3.432, "c": 11.675}, "sites": [["Lu", "2a", 0, 0, 0], ["Ga", "2c", "1/3", "2/3", 0.25], ["O", "2b", 0, 0, 0.25], ["O", "4f", "1/3", "2/3", 0.087]], "relaxed_in": "r²SCAN", "starting_structure": "a calculated one from the Alexandria database"}, "ground_state": {"method": "r²SCAN", "program": "dft", "energy_above_hull_meV_per_atom": 36, "magnetic_order": "none"}, "notes_on_the_results": {"notes": ["The bands have a gap of 2.94 eV, against a gap of 3.01 eV without spin–orbit coupling.", "Within 0.3 eV of their top, the valence bands have maxima at K (2 valleys), at Γ (one valley, 0.20 eV lower), at A (one valley, 0.22 eV lower) and at H (2 valleys, 0.28 eV lower). Valleys with a barrier of under 15 meV between them count as one.", "The highest power factor is sought among the dopings of 10¹⁷ to 10²¹ per cm³ that give the coefficient the carriers' own sign, and leave the Fermi level within 0.5 eV of the gap. At 900 K it is still rising at one of those limits."]}, "run_times": {"this_property": ["r²SCAN+SOC single point with band energies, 2 runs (10 atoms, 98 k-points): 11 s (bands at 48 k-points) and 11 s (bands at 61 k-points) on 16 vCPUs (AMD EPYC).", "r²SCAN+SOC single point with band energies (10 atoms, 98 k-points, bands at 3 k-points): 12 s on 4 vCPUs (AMD EPYC).", "BoltzTraP2, band interpolation and Boltzmann transport (10 atoms, 12 bands, 72 irreducible k-points): 8 s on 4 vCPUs (AMD EPYC).", "BoltzTraP2, band interpolation and search for valleys (10 atoms, 12 bands, 72 irreducible k-points): 4 s on 4 vCPUs (AMD EPYC).", "Together these used 7.5 vCPU-minutes."]}}